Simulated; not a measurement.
{"material": "amorphous Si₉₄P₆ oxide", "nominal_atomic_percent": {"O": 67.0, "P": 1.98, "Si": 31.02}, "how_its_cells_were_made": "The learned potential PET-MAD-S 1.6 cooled 6 melts of about 100 atoms (starting temperature 4200 to 4500 K) at 93 to 99 K/ps, with its pressure corrected to DFT's, to 45% of their starting temperature, and then to 300 K in a few ps. VASP, in r²SCAN+rVV10 without spin, then relaxed each glass's atoms and volume at 0 K. Springs kept the hot anions from pairing. So fast a quench leaves more disorder than a real glass has, and the composition may really crystallise or unmix.", "cell": "Number 6 of 6. One cell's values scatter about the glass's.", "atoms_in_the_cell": {"O": 67, "P": 2, "Si": 31}, "structure": {"method": "A learned potential's quench, last relaxed in r²SCAN+rVV10 by our DFT code.", "cubic_cell_side_angstrom": 11.406, "positions_angstrom": {"O": [[9.47, 2.0, 7.19], [10.68, 7.12, 6.24], [3.21, 7.05, 8.99], [3.65, 11.32, 10.11], [2.81, 2.0, 7.9], [3.45, 5.86, 4.47], [5.84, 11.36, 1.28], [4.52, 2.88, 0.71], [11.04, 8.38, 10.96], [8.37, 4.9, 0.94], [10.23, 9.88, 8.88], [6.24, 5.59, 5.49], [10.52, 8.79, 4.21], [0.15, 0.34, 7.2], [3.18, 4.97, 11.16], [1.05, 9.69, 2.78], [10.66, 10.86, 11.23], [5.3, 7.61, 4.48], [6.28, 11.11, 10.11], [7.16, 2.21, 8.46], [1.53, 8.02, 4.6], [5.76, 7.34, 9.53], [5.76, 5.2, 0.37], [8.32, 0.28, 0.49], [4.3, 6.99, 2.21], [11.32, 7.03, 8.74], [9.25, 9.31, 6.5], [8.36, 7.24, 5.14], [5.24, 11.02, 3.84], [1.06, 2.74, 9.79], [10.29, 4.03, 10.54], [4.72, 2.03, 3.27], [7.91, 8.76, 8.81], [3.81, 9.73, 2.15], [2.61, 10.91, 7.02], [0.78, 6.08, 11.02], [6.33, 7.95, 6.84], [9.47, 6.38, 10.49], [3.91, 1.21, 5.58], [7.73, 6.29, 7.72], [0.8, 9.03, 7.29], [0.51, 3.01, 7.26], [6.76, 2.08, 11.06], [1.61, 2.89, 4.12], [0.11, 1.15, 2.76], [1.33, 10.03, 9.81], [8.15, 11.21, 7.84], [3.53, 8.81, 10.82], [10.95, 1.81, 5.1], [6.82, 6.4, 2.5], [2.48, 4.53, 8.34], [6.22, 8.94, 2.4], [4.92, 0.48, 7.89], [4.22, 6.09, 6.86], [9.32, 1.24, 9.68], [4.72, 9.43, 8.66], [1.69, 6.53, 6.92], [3.89, 4.39, 2.57], [6.45, 3.75, 2.39], [5.2, 3.7, 9.72], [0.78, 10.42, 5.1], [10.66, 1.89, 0.36], [7.78, 4.29, 9.9], [1.95, 5.93, 1.99], [1.0, 3.79, 0.77], [2.72, 0.29, 3.35], [2.08, 10.83, 0.73]], "P": [[0.67, 9.13, 4.19], [0.51, 1.96, 3.89]], "Si": [[11.0, 6.91, 10.31], [5.68, 7.49, 2.9], [6.88, 5.08, 1.55], [4.6, 4.21, 11.17], [1.76, 5.21, 0.55], [2.65, 10.22, 10.75], [4.13, 0.78, 4.05], [7.22, 6.69, 6.18], [1.73, 3.1, 8.35], [2.91, 6.0, 7.79], [11.17, 9.78, 10.19], [9.68, 8.12, 5.49], [0.07, 3.07, 11.06], [8.96, 4.88, 10.83], [4.95, 10.94, 9.2], [4.91, 3.21, 2.26], [8.5, 1.31, 8.29], [1.09, 10.5, 6.72], [4.74, 6.3, 5.34], [3.56, 0.82, 7.1], [6.89, 7.59, 8.36], [5.33, 10.28, 2.39], [0.44, 7.45, 7.29], [2.39, 10.51, 2.28], [10.99, 1.8, 6.74], [8.88, 9.78, 8.01], [6.72, 3.08, 9.76], [4.3, 8.11, 9.53], [3.33, 5.85, 2.84], [6.77, 0.5, 0.05], [9.71, 0.73, 11.18]]}}, "density": {"method": "The volume that VASP's r²SCAN+rVV10 gave after the learned potential's quench.", "known_error": "It was 4% from the measured density (root mean square) in 45 oxide glasses and dense films.", "g_per_cm3": 2.24}, "thermal_conductivity": {"method": "Calculated by the harmonic theory of Allen and Feldman, in r²SCAN+rVV10 without spin, by our plane-wave PAW DFT code. That relaxed the cell's atoms again at its volume, to 0.003 eV/Å, and found its force constants by perturbation theory, at 500 eV and Γ. They were interpolated to 4×4×4 wavevectors, with the long-ranged forces of the Born charges. A mode's diffusivity sums its couplings to the others by the heat flux, and we gave that sum's delta function a Gaussian's standard deviation of 1.5 meV, which is four spacings of the lower half of the modes. The modes have Bose–Einstein statistics, and the structure is frozen at every temperature. Anharmonicity, the long free paths of sound waves, any electrons' heat and a film's interfaces are left out.", "known_error": "It usually reads low, and it failed its check on films. For about 55 bulk oxide glasses at room temperature, it gave a median 0.8 of the measured value, and 0.65 to 1.1 for eight in ten. About a quarter of those were measured as diffusivities, which we multiplied by our own heat capacities. For 19 oxide and nitride films the median was 0.8 too, but that range was 0.5 to 1.6, and it predicted the changes between one laboratory's films no better than assuming none. In–Zn and In–Ga–Zn oxides read 0.45 to 0.75, and no oxide of Hf or Zr could be checked. Other temperatures are nearly unchecked, and the cold values can be much lower still, as Si₃N₄'s was at 100 K.", "at_300_k_w_per_m_k": 0.834, "along_x_y_and_z_at_300_k_w_per_m_k": [0.947, 0.816, 0.737], "by_temperature_w_per_m_k": {"100 K": 0.411, "150 K": 0.572, "200 K": 0.686, "250 K": 0.77, "300 K": 0.834, "400 K": 0.922, "500 K": 0.977, "600 K": 1.01}}, "dielectric_response": {"method": "Perturbation theory in r²SCAN+rVV10 by our DFT code, on a shifted 2×2×2 mesh, with the ions' part from the harmonic modes at Γ. One soft mode can dominate that part in a cell.", "known_error": "These weren't themselves checked against measurements. In 356 oxide cells both constants were a median 2% above those of a method in VASP, whose static constant erred by about 25% against measured oxides. That one was 1.6 to 1.8 times too high for five of nine films with much La or Zr, and only 0.4 to 0.6 of the four highest measured constants, those of Nb₂O₅, SrTa₂O₆, LaLuO₃ and a bismuth borate.", "electronic_dielectric_constant": 2.15, "static_dielectric_constant": 3.83, "mean_born_charges_e": {"O": -1.55, "P": 2.82, "Si": 3.16}}, "run_times": ["r²SCAN+rVV10 relaxation, perturbation theory with a field and Allen–Feldman sums in our DFT code (100 atoms): 341 s on 16 vCPUs (AMD EPYC)."]}